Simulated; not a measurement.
{"material": "amorphous Ti₅₉Ta₃₃Ni₈", "nominal_atomic_percent": {"Ni": 8.0, "Ta": 33.0, "Ti": 59.0}, "how_its_cells_were_made": "The learned potential PET-MAD-S 1.6 cooled 6 melts of about 100 atoms (starting temperature 1900 to 2300 K) at 15 to 54 K/ps, with its pressure corrected to DFT's, to 45% of their starting temperature, and then to 300 K in a few ps. VASP, in r²SCAN at one k-point, without spin, then relaxed each glass's atoms and volume at 0 K. So fast a quench leaves more disorder than a real glass has, and the composition may really crystallise or unmix.", "cell": "Number 3 of 5. One cell's values scatter about the glass's.", "atoms_in_the_cell": {"Ni": 8, "Ta": 32, "Ti": 58}, "structure": {"method": "A learned potential's quench, relaxed in r²SCAN by VASP.", "cubic_cell_side_angstrom": 11.87, "positions_angstrom": {"Ni": [[2.2, 9.97, 7.03], [0.03, 4.47, 9.74], [7.1, 1.33, 6.58], [4.3, 0.14, 2.33], [6.01, 2.41, 9.65], [1.18, 7.86, 7.39], [6.42, 6.15, 4.12], [6.06, 8.19, 10.41]], "Ta": [[5.15, 0.37, 11.79], [1.07, 0.74, 6.49], [2.8, 10.02, 2.79], [9.26, 4.9, 8.71], [2.94, 2.84, 5.26], [0.94, 1.69, 10.32], [1.1, 6.4, 11.44], [6.96, 11.25, 1.87], [1.52, 5.49, 5.63], [10.09, 5.54, 11.52], [3.61, 1.75, 9.88], [1.96, 3.33, 7.82], [8.58, 7.93, 4.83], [4.21, 7.54, 2.51], [9.78, 9.53, 9.76], [3.72, 5.46, 4.06], [8.27, 3.81, 1.14], [3.21, 11.6, 5.18], [1.28, 3.86, 3.2], [4.08, 7.78, 8.04], [6.49, 6.37, 8.63], [4.34, 10.02, 9.99], [11.01, 8.14, 0.29], [4.49, 4.56, 9.21], [11.11, 2.49, 8.16], [11.26, 7.21, 9.35], [8.45, 2.12, 8.73], [1.37, 7.45, 3.19], [4.33, 5.21, 6.66], [2.99, 8.15, 5.34], [10.47, 8.47, 3.01], [10.06, 2.81, 10.96]], "Ti": [[11.01, 0.53, 3.8], [2.82, 2.17, 0.65], [9.9, 10.0, 6.02], [4.53, 1.94, 7.13], [8.27, 8.78, 0.75], [4.0, 2.7, 2.93], [2.03, 6.04, 8.59], [8.47, 7.3, 10.21], [2.39, 4.18, 10.62], [10.55, 3.2, 2.76], [5.15, 3.43, 11.76], [2.28, 8.61, 0.6], [10.36, 0.32, 9.9], [0.45, 3.74, 0.54], [8.71, 6.41, 2.04], [0.76, 10.16, 4.88], [6.87, 8.28, 2.74], [9.32, 7.71, 7.49], [9.12, 3.31, 6.16], [7.23, 10.61, 5.69], [5.77, 7.79, 5.8], [4.76, 10.31, 7.01], [6.67, 3.79, 7.66], [11.39, 5.25, 7.26], [6.92, 9.05, 8.1], [0.29, 10.5, 10.94], [3.82, 6.95, 10.79], [6.4, 2.09, 2.05], [7.62, 1.41, 11.35], [9.2, 1.15, 1.68], [7.2, 10.45, 10.71], [2.39, 11.52, 8.72], [5.55, 0.8, 4.55], [5.76, 4.88, 2.2], [1.73, 0.94, 3.23], [0.02, 0.98, 0.86], [2.93, 5.29, 1.33], [8.26, 1.37, 4.22], [5.07, 9.46, 0.83], [6.36, 6.7, 0.34], [5.2, 9.89, 3.9], [8.43, 11.24, 8.13], [11.76, 10.2, 7.98], [8.94, 10.59, 3.47], [7.44, 4.41, 10.55], [9.77, 10.72, 0.57], [11.42, 5.8, 2.07], [5.97, 3.47, 4.86], [1.84, 8.71, 9.72], [2.54, 11.42, 0.13], [8.28, 4.33, 3.75], [5.93, 0.2, 8.91], [7.86, 5.7, 6.15], [11.58, 7.79, 5.62], [10.09, 0.69, 6.4], [0.23, 10.44, 2.0], [10.51, 5.52, 4.69], [11.79, 2.96, 5.43]]}}, "density": {"method": "The volume that VASP's r²SCAN gave after the learned potential's quench.", "known_error": "Against 31 measured amorphous metals it was 3% high on average, and its root-mean-square error in a change was 9%.", "g_per_cm3": 8.97}, "resistivity": {"method": "Calculated by the Kubo–Greenwood formula, in r²SCAN without spin, by our plane-wave PAW DFT code, at 500 eV on a shifted 3×3×3 mesh. The formula's delta function is broadened to a half-width of 0.1 eV at 1/e of its height. The conductivity is averaged over the axes. The structure is VASP's relaxed one, with no thermal motion, so the temperature enters only by the Fermi function. Spin–orbit coupling, localisation beyond the cell, and a real sample's impurities, voids and surfaces are left out.", "known_error": "It narrowly missed our bar on 93 measured amorphous metals with under 40% of Mn, Fe and Co. It was about 10% low on average, and the root-mean-square error of the logarithm was 26% (32% among films), against 53% for one constant. By a split made afterwards, the 71 that are based on transition metals give 21% against 28%, with 83% of clearly different pairs in the right order, where our bar is 85%. All ten that measure over 300 µΩ cm came out at 0.4 to 0.7 of that. Only one of the 93 held nitrogen, and none was a boride or phosphide of an early transition metal.", "cautions": ["Some of these results are doubtful; see the notes after them."], "at_300_k_microohm_cm": 163.0, "at_other_broadenings_microohm_cm": {"0.05 eV": 175.0, "0.2 eV": 154.0, "0.4 eV": 146.0}, "notes_on_the_results": {"cautions": ["In this cell, the program found no broadening at which the conductivity is level at 300 K.", "Among the checked alloys that were calculated at 100 to 200 µΩ cm, one constant did as well as this method (22%), so a small difference from another such alloy may not be real."]}}, "density_of_states": {"method": "Our sums over the same levels, in r²SCAN without spin, by our plane-wave PAW DFT code, each broadened by exp(−x²/s²) with s = 0.15 eV, and counting both spins.", "known_error": "It wasn't checked against measurements. A measured Sommerfeld coefficient is larger than the bare one, by the electrons' coupling to vibrations and spins.", "at_the_fermi_level_per_ev_and_atom": 1.1}, "run_times": ["r²SCAN ground state and Kubo–Greenwood sums in our DFT code (98 atoms): 332 s on 16 vCPUs (AMD EPYC)."]}